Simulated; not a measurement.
{"formula": "Zr3RhPdAuZn3", "space_group": "P-6", "property": "orbital make-up of the electronic states", "method": {"name": "r²SCAN, with Löwdin's projections of the states", "program": "our DFT code", "known_error": "In our tests on 61 crystals, our DFT code and VASP agreed within 0.05 eV on a centre and 1 point on a share nine times in ten, but another choice of orbitals often changes a share by 10 to 60% of itself, and typically moves a centre by 0.1 eV, or by 0.3 for an early metal's d and 0.7 for a metal's p."}, "notes": ["Our DFT code projects the states on free atoms' orbitals, made orthogonal by Löwdin's method, and our own script averages over energy, so counts and shares are approximate.", "A shell's centre is the mean energy of the middle 80% of its filled states, over all its element's atoms, and its marks are the means around their 10% and 90% points. Its count includes its share of the bonds, so a formally empty shell has one too.", "In our tests against measurement (in arXiv:1505.05245 and arXiv:2007.11150), r²SCAN put the d states of Zn and Cd 1.6 to 3.2 eV too high.", "Energies are from the Fermi level, and states are counted down to −12 eV, or −17 for Zr 4d and Zn 3d. A shell may have gaps between its marks, so its centre is a mean and needn't be a level. Weight in a distant band can pull a mark far out, and the centre too.", "Densities of states are of both spins, and are converged to about 5%, except beside narrow peaks and in dips. Those at the Fermi level are averaged over about 0.1 eV, so beside a steep edge they take in its tail.", "The rest of the states lies in shells that aren't named, such as most elements' outer s, or in no orbital, as between the atoms. Most metals' empty p shells aren't projected on, so their neighbours' counts and shares take in part of that weight.", "These states are calculated without spin–orbit coupling, which would split Au 5d."], "values": {"filled_shells": {"Zr 4d": {"electrons_per_atom": 3.2, "centre_eV": -2.25, "lower_mark_eV": -5.4, "upper_mark_eV": -0.3}, "Rh 4d": {"electrons_per_atom": 8.3, "centre_eV": -3.15, "lower_mark_eV": -4.3, "upper_mark_eV": -1.8}, "Pd 4d": {"electrons_per_atom": 9.2, "centre_eV": -3.79, "lower_mark_eV": -4.8, "upper_mark_eV": -2.6}, "Au 5d": {"electrons_per_atom": 9.6, "centre_eV": -5.31, "lower_mark_eV": -7.0, "upper_mark_eV": -4.0}, "Zn 3d": {"electrons_per_atom": 9.9, "centre_eV": -7.32, "lower_mark_eV": -7.6, "upper_mark_eV": -6.7}}, "states_at_the_fermi_level_per_eV_per_atom": 0.51, "mean_states_per_eV_per_atom_in_ranges_from_the_fermi_level": {"−1.5 to 0 eV": 0.55, "−0.3 to 0 eV": 0.66, "0 to 0.3 eV": 0.59, "0 to 1.5 eV": 0.54}, "shares_at_the_fermi_level_percent": {"Zr 4d": 57, "Rh 4d": 4, "Pd 4d": 3, "Au 5d": 1, "Zn 3d": 1, "the rest": 34}, "states_at_the_fermi_level_per_eV_per_atom_of_its_element": {"Zr 4d": 0.87, "Rh 4d": 0.2, "Pd 4d": 0.13, "Au 5d": 0.064, "Zn 3d": 0.008}}, "structure": {"cell": {"a": 7.277, "c": 3.411}, "sites": [["Zr", "3j", 0.063, 0.3218, 0], ["Rh", "1b", 0, 0, 0.5], ["Pd", "1d", "1/3", "2/3", 0.5], ["Au", "1e", "2/3", "1/3", 0], ["Zn", "3k", 0.3932, 0.3363, 0.5]], "relaxed_in": "r²SCAN", "starting_structure": "a calculated one from the Open Quantum Materials Database"}, "ground_state": {"method": "r²SCAN", "program": "our DFT code", "energy_above_hull_meV_per_atom": 8, "magnetic_order": "none"}, "notes_on_the_results": {"notes": ["Within 1.5 eV of the Fermi level the density of states, per eV and atom and averaged over about 0.1 eV, is highest (0.86) at the upper end of that range. Within 1.5 eV of the Fermi level it is lowest (0.31) at +0.50 eV."]}, "run_times": {"this_property": ["Our DFT code, r²SCAN single point with density of states (9 atoms, 360 k-points, 2,299-point k-mesh for the density of states): 23 s on 16 vCPUs (AMD EPYC)."]}}